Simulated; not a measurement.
{"formula": "La2MoO5", "space_group": "I4/m", "property": "a calculation that gave no result", "of": {"calculation": "magnetocrystalline anisotropy", "settings": {"functional": "r2SCAN", "self-consistent": false}}, "method": {"name": "magnetocrystalline anisotropy, for the crystal as relaxed in r²SCAN+U (U = 2.7 eV on Mo)", "program": "dft"}, "notes": ["The remaining notes are on the crystal's structure and ground state.", "The gap in r²SCAN+U may be too narrow, but a U on Mo or W can also open a gap in a crystal that is really a metal.", "r²SCAN+U can choose the wrong magnetic order, or give one to a crystal that really has none.", "A U can give moments to a compound with one d electron that really has none, as it does the metal SrVO₃, and VO₂, whose ions really pair."], "caution": "The crystal's structure or ground state is in some doubt; see the notes after the results.", "structure": {"cell": {"a": 8.944, "c": 6.094}, "sites": [["La", "8h", 0.109, 0.321, 0], ["Mo", "4e", 0, 0, 0.2985], ["O", "4d", 0, 0.5, 0.25], ["O", "16i", 0.0936, 0.8122, 0.2342]], "relaxed_in": "r²SCAN+U (U = 2.7 eV on Mo)", "starting_structure": "a calculated one from the Open Quantum Materials Database"}, "ground_state": {"method": "r²SCAN+U", "program": "dft", "energy_above_hull_meV_per_atom": 97, "magnetic_order": "antiferromagnetic"}, "notes_on_the_results": {"notes": ["The anisotropy is not settled, since second variation couldn't be solved, and self-consistent runs alone aren't made for an order of so low a symmetry. The finest k-mesh has 40 points, with a smearing of 0.05 eV.", "The remaining notes are on the crystal's structure and ground state.", "A U works against bonds between atoms of Mo or W, and favours moments in their place: in our tests with r²SCAN, it removed the pairs of MoO₂'s measured structure, and took the real La₂Mo₂O₇ from 9 to 67 meV per atom above the hull. This crystal has such bonds, so its energy above the hull is probably too high. Here such atoms have moments and lie near enough to bond, so those moments, the structure and any gap may be false."]}, "run_times": {"this_calculation": ["r²SCAN single point with force-theorem magnetic anisotropy, stopped by an error (32 atoms, 24 k-points, spin-polarised): 91 s on 16 vCPUs (AMD EPYC).", "r²SCAN single point, 2 runs (32 atoms, spin-polarised): 32 s (24 k-points) and 45 s (40 k-points) on 16 vCPUs (AMD EPYC).", "pymatgen, Ewald sums of magnetic dipoles: 1 s on 4 vCPUs (Intel Xeon).", "Together these used 45 vCPU-minutes."]}}